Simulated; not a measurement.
{"material": "amorphous Al₁O₀.₃₃N₀.₇₈ on monolayer WS₂", "family": "amorphous insulators on monolayer channels", "design": {"channel": "WS2", "host": "Al", "guest": null, "share": 0.4, "nitrogen": 0.7}, "what": "one periodic stack of amorphous Al₁O₀.₃₃N₀.₇₈ and monolayer WS₂, with two interfaces", "formula": "Al72W12H8N58O25S24", "method": "A stack is periodic, with one perfect trigonal prismatic sheet of 12 formula units between the two faces of a film of the insulator. The film was melted and quenched alone by the learned potential PET-MAD, with every mass set to 25 u, and four hydrogens on each face, which extra anions balance (two H₂O in an oxide). Restraints kept it within 21 Å, the anions apart, and each hydrogen on an anion near its face. That potential, with D3's dispersion, laid the sheet on the film and set the stack's height. Then r²SCAN+rVV10 relaxed its atoms for up to about eight steps at Γ, and r²SCAN at one other k-point lined up the sheet and the film's middle by the potentials at their atoms. The insulator's edges are medians over 6 cells of the glass alone, which PET-MAD quenched and r²SCAN relaxed. They are from PBE0 with 1/ε∞ of exact exchange, in one snapshot of PET-MAD's zero-point and 300 K vibrations. The sheet is cut from the 2H crystal, as r²SCAN+rVV10 relaxes that. Its edges are the free sheet's in HSE06, each moved as spin–orbit coupling moves r²SCAN's. The code is our DFT code, but for the crystal, the spin–orbit shifts and the glass's ε∞, which are VASP's.", "check_against_measurements": {"summary": "This method failed its check, against 20 barriers for holes by photoemission on MoS₂ and WS₂ of one or more layers. A change of insulator was 1.31 eV off (root mean square), where 0.5 was allowed and predicting no change gives 1.28. The values were 1.0 eV off, and the worst, one each of TiO₂ and ZnO, 2.5 eV. Three changes of channel on silica were 0.95 eV off, against 0.57. Six conduction edges by internal photoemission were from 0.4 eV too low to 1.4 eV too high. These figures are from before hydrogen was tethered to the anions in the melt. The channel's gap, which the barrier for electrons subtracts, is unchecked, as are the density, the permittivity and the bonds.", "properties": {}}, "caveats": ["The barriers rest on the dipoles of the film's faces, which the potential and the assumed amount of hydrogen set, and the standard errors leave that out. The potential feels no long-range field, and nothing keeps a film unpolarised. So a stack's barriers are for the film's middle, between faces whose own can differ by 2 eV. An insulator that is grown on a sheet may meet it quite differently, and its screening of the sheet's gap isn't included.", "A stack has a gap if r²SCAN gives it over 0.3 eV at its one k-point. The others are averaged in, and the mean is unsound if they are the majority.", "By our own rule, a cell is partly crystallised if its cations' strongest Bragg peak is over half a perfect crystal's. Glassy ones have 0.15 to 0.4 of it, and some lie between.", "The hybrid's gaps of these glasses can miss those of real films by about 2 eV either way. Silica's is 9.9 eV against a measured 8.9 (Afanas'ev and Stesmans, 2000).", "The quick quench leaves defects in some films, such as molecules of water, or silicon with under four anions."], "this_stack": {"electron_barrier_ev": 1.952, "hole_barrier_ev": 0.316, "r2scan_gap_at_one_k_point_ev": 1.069}, "mean_of_all_stacks": {"electron_barrier_ev": 1.183, "hole_barrier_ev": 1.091, "percent_with_a_gap": 100.0}, "partly_crystallised": false, "strongest_bragg_peak_of_the_cations": 0.155, "closest_pair_across_without_hydrogen": {"atoms": "S–O", "angstrom": 2.85}, "hydrogens_on_no_anion": 0, "quench_ps": 14.1, "structure_from_learned_potential": {"lattice_angstrom": [[10.97, 0.0, 0.0], [-5.485, 9.5, 0.0], [0.0, 0.0, 25.904]], "sites_fractional": [["W", 0.1702, 0.6776, 0.0546], ["S", 0.838, 0.3446, 0.9938], ["S", 0.8377, 0.3465, 0.1147], ["W", 0.3381, 0.0147, 0.0546], ["S", 0.0058, 0.6789, 0.9935], ["S", 0.0026, 0.6766, 0.1135], ["W", 0.1713, 0.1784, 0.0544], ["S", 0.8389, 0.8456, 0.9938], ["S", 0.8394, 0.8454, 0.1149], ["W", 0.3386, 0.5121, 0.055], ["S", 0.0042, 0.178, 0.9942], ["S", 0.0048, 0.178, 0.1151], ["W", 0.5064, 0.8463, 0.0551], ["S", 0.1706, 0.5098, 0.9955], ["S", 0.1706, 0.5116, 0.115], ["W", 0.5051, 0.3465, 0.0541], ["S", 0.1714, 0.012, 0.9938], ["S", 0.1704, 0.0118, 0.1148], ["W", 0.6718, 0.6793, 0.0545], ["S", 0.338, 0.3458, 0.994], ["S", 0.3382, 0.3451, 0.115], ["W", 0.8381, 0.0118, 0.0547], ["S", 0.5044, 0.6801, 0.9946], ["S", 0.5053, 0.6789, 0.1154], ["W", 0.6713, 0.1787, 0.0546], ["S", 0.3394, 0.8477, 0.9957], ["S", 0.3372, 0.8465, 0.1138], ["W", 0.8373, 0.5116, 0.0535], ["S", 0.5052, 0.1795, 0.9939], ["S", 0.5054, 0.181, 0.1147], ["W", 0.0052, 0.8452, 0.0542], ["S", 0.6711, 0.5132, 0.9935], ["S", 0.6719, 0.513, 0.1145], ["W", 0.0036, 0.3439, 0.0549], ["S", 0.6716, 0.0121, 0.9944], ["S", 0.672, 0.0126, 0.1155], ["N", 0.6012, 0.0568, 0.7332], ["Al", 0.8377, 0.2665, 0.3969], ["N", 0.7383, 0.8482, 0.5855], ["N", 0.4166, 0.3728, 0.6766], ["N", 0.4141, 0.8091, 0.3191], ["N", 0.5796, 0.4381, 0.3545], ["Al", 0.311, 0.6309, 0.2822], ["N", 0.3132, 0.0945, 0.5952], ["O", 0.4065, 0.0907, 0.692], ["O", 0.9372, 0.5629, 0.578], ["Al", 0.6979, 0.9045, 0.5189], ["Al", 0.7725, 0.0763, 0.7217], ["Al", 0.0355, 0.7386, 0.5525], ["Al", 0.1576, 0.1535, 0.8069], ["Al", 0.9293, 0.9518, 0.6013], ["Al", 0.5266, 0.1711, 0.7419], ["Al", 0.9892, 0.6959, 0.4314], ["Al", 0.2174, 0.8584, 0.2436], ["Al", 0.4587, 0.42, 0.527], ["N", 0.4481, 0.557, 0.8742], ["Al", 0.0964, 0.6325, 0.8393], ["Al", 0.2259, 0.7462, 0.35], ["N", 0.8991, 0.6256, 0.2881], ["O", 0.494, 0.9421, 0.6162], ["N", 0.2879, 0.1898, 0.2956], ["O", 0.1548, 0.7341, 0.4108], ["N", 0.9324, 0.2482, 0.7305], ["Al", 0.6217, 0.4267, 0.6828], ["N", 0.8743, 0.7243, 0.384], ["Al", 0.9562, 0.8321, 0.8524], ["N", 0.2593, 0.7032, 0.2253], ["Al", 0.2865, 0.4269, 0.832], ["O", 0.3188, 0.1025, 0.4067], ["Al", 0.7191, 0.4474, 0.5863], ["N", 0.813, 0.3365, 0.3353], ["Al", 0.0027, 0.8499, 0.3316], ["N", 0.25, 0.5959, 0.4892], ["N", 0.9702, 0.681, 0.8634], ["Al", 0.3952, 0.3804, 0.3203], ["Al", 0.6772, 0.1678, 0.5008], ["O", 0.1048, 0.2831, 0.8296], ["Al", 0.44, 0.1973, 0.2578], ["Al", 0.8472, 0.2131, 0.2852], ["N", 0.3481, 0.3116, 0.8047], ["N", 0.0376, 0.0654, 0.5471], ["N", 0.9623, 0.9344, 0.2712], ["Al", 0.938, 0.6682, 0.656], ["Al", 0.9468, 0.2826, 0.8039], ["N", 0.9548, 0.4428, 0.8273], ["N", 0.7733, 0.79, 0.8414], ["O", 0.4888, 0.0662, 0.5061], ["N", 0.7395, 0.3398, 0.5329], ["Al", 0.0733, 0.4822, 0.4645], ["Al", 0.2353, 0.2081, 0.4285], ["N", 0.0905, 0.0924, 0.7437], ["N", 0.2437, 0.6874, 0.8925], ["Al", 0.9085, 0.7594, 0.2373], ["Al", 0.5151, 0.3047, 0.8206], ["N", 0.7462, 0.8937, 0.7336], ["N", 0.0021, 0.8257, 0.6109], ["N", 0.6509, 0.4562, 0.8533], ["O", 0.0684, 0.8042, 0.2067], ["Al", 0.2135, 0.4625, 0.5477], ["N", 0.7351, 0.8633, 0.3413], ["Al", 0.7566, 0.6714, 0.4996], ["N", 0.2936, 0.3651, 0.3833], ["N", 0.0544, 0.5922, 0.6891], ["O", 0.9304, 0.3722, 0.2431], ["N", 0.7758, 0.0962, 0.8239], ["N", 0.4017, 0.0166, 0.2305], ["O", 0.5948, 0.3071, 0.6297], ["Al", 0.4371, 0.6676, 0.4689], ["Al", 0.7367, 0.7809, 0.4039], ["O", 0.4405, 0.5102, 0.4767], ["Al", 0.1161, 0.7566, 0.7295], ["O", 0.0574, 0.1212, 0.4542], ["O", 0.681, 0.5317, 0.4529], ["Al", 0.1902, 0.9165, 0.6188], ["N", 0.2169, 0.7918, 0.7896], ["N", 0.4325, 0.559, 0.2895], ["N", 0.4016, 0.7576, 0.7074], ["Al", 0.5271, 0.9954, 0.2853], ["Al", 0.771, 0.8943, 0.269], ["Al", 0.8337, 0.5032, 0.8497], ["N", 0.7526, 0.5752, 0.6489], ["Al", 0.4045, 0.9992, 0.5653], ["N", 0.5335, 0.6821, 0.406], ["O", 0.5391, 0.5941, 0.762], ["N", 0.6509, 0.2515, 0.4311], ["O", 0.977, 0.789, 0.7157], ["Al", 0.4938, 0.4949, 0.4118], ["O", 0.1642, 0.3827, 0.6735], ["N", 0.359, 0.2403, 0.4909], ["N", 0.1276, 0.9945, 0.8424], ["N", 0.1873, 0.8767, 0.3162], ["Al", 0.4112, 0.2153, 0.6466], ["N", 0.7816, 0.092, 0.5141], ["Al", 0.7162, 0.8938, 0.8071], ["Al", 0.3123, 0.0608, 0.3396], ["Al", 0.2371, 0.1784, 0.5513], ["Al", 0.766, 0.5812, 0.3378], ["N", 0.523, 0.6548, 0.6443], ["Al", 0.4056, 0.6956, 0.8644], ["N", 0.1456, 0.5489, 0.3225], ["N", 0.4597, 0.1079, 0.8132], ["Al", 0.5629, 0.7257, 0.7117], ["Al", 0.2664, 0.9678, 0.8189], ["Al", 0.0935, 0.1106, 0.297], ["N", 0.7194, 0.7206, 0.2341], ["Al", 0.2393, 0.6703, 0.6603], ["Al", 0.9574, 0.4956, 0.2978], ["N", 0.3068, 0.3706, 0.5723], ["O", 0.8943, 0.3278, 0.6287], ["O", 0.8005, 0.0971, 0.4016], ["Al", 0.6265, 0.606, 0.8376], ["Al", 0.9101, 0.3821, 0.5659], ["Al", 0.8904, 0.0473, 0.3607], ["O", 0.0252, 0.3655, 0.412], ["Al", 0.5443, 0.8021, 0.5995], ["O", 0.2421, 0.8456, 0.6719], ["O", 0.2844, 0.58, 0.8086], ["N", 0.0324, 0.3605, 0.5233], ["N", 0.7095, 0.0347, 0.2665], ["Al", 0.5382, 0.7525, 0.3418], ["N", 0.501, 0.794, 0.5273], ["O", 0.9284, 0.5155, 0.4527], ["Al", 0.0668, 0.2054, 0.6995], ["N", 0.0052, 0.2144, 0.3169], ["Al", 0.4428, 0.4061, 0.7458], ["N", 0.2689, 0.6004, 0.6006], ["N", 0.9653, 0.7678, 0.4937], ["Al", 0.4481, 0.1578, 0.4573], ["N", 0.5018, 0.1359, 0.3191], ["N", 0.5879, 0.3549, 0.7485], ["Al", 0.9707, 0.1738, 0.5092], ["Al", 0.3428, 0.4694, 0.6371], ["Al", 0.4481, 0.9451, 0.6845], ["Al", 0.5639, 0.5558, 0.2442], ["Al", 0.9753, 0.9454, 0.487], ["Al", 0.9399, 0.9334, 0.7189], ["O", 0.0458, 0.0196, 0.3633], ["N", 0.2323, 0.8325, 0.5602], ["Al", 0.1326, 0.3817, 0.3569], ["Al", 0.5817, 0.0323, 0.8079], ["Al", 0.6739, 0.6616, 0.6101], ["Al", 0.3557, 0.7441, 0.7746], ["Al", 0.7459, 0.4195, 0.4689], ["N", 0.5149, 0.8423, 0.8203], ["Al", 0.6269, 0.2874, 0.3567], ["O", 0.9561, 0.0448, 0.6601], ["O", 0.523, 0.3791, 0.242], ["N", 0.642, 0.5459, 0.5525], ["Al", 0.3063, 0.7221, 0.5428], ["N", 0.7781, 0.8396, 0.472], ["Al", 0.9978, 0.399, 0.6823], ["H", 0.4284, 0.013, 0.1931], ["H", 0.3365, 0.7482, 0.1981], ["H", 0.892, 0.3747, 0.2097], ["H", 0.1741, 0.6308, 0.2051], ["H", 0.2014, 0.61, 0.9201], ["H", 0.4625, 0.5258, 0.9095], ["H", 0.7896, 0.0951, 0.8631], ["H", 0.2532, 0.7722, 0.9122]]}, "structure_after_r2scan": {"lattice_angstrom": [[10.97, 0.0, 0.0], [-5.485, 9.5, 0.0], [0.0, 0.0, 25.904]], "sites_fractional": [["W", 0.2283, 0.6837, 0.053], ["S", 0.8959, 0.3509, 0.9924], ["S", 0.895, 0.3509, 0.1136], ["W", 0.3961, 0.0196, 0.053], ["S", 0.0611, 0.6844, 0.9928], ["S", 0.0623, 0.6837, 0.1135], ["W", 0.2289, 0.1843, 0.0529], ["S", 0.8964, 0.8513, 0.9923], ["S", 0.8964, 0.8514, 0.1139], ["W", 0.3966, 0.5177, 0.0534], ["S", 0.0622, 0.1842, 0.9924], ["S", 0.0625, 0.1838, 0.114], ["W", 0.5648, 0.8519, 0.0534], ["S", 0.2287, 0.5155, 0.9933], ["S", 0.229, 0.5172, 0.1138], ["W", 0.563, 0.3521, 0.053], ["S", 0.2291, 0.0177, 0.9922], ["S", 0.2287, 0.0181, 0.1137], ["W", 0.7302, 0.6847, 0.0532], ["S", 0.396, 0.3512, 0.9923], ["S", 0.3956, 0.3507, 0.1137], ["W", 0.8958, 0.0177, 0.0531], ["S", 0.564, 0.6853, 0.993], ["S", 0.5634, 0.6842, 0.1142], ["W", 0.7289, 0.1842, 0.053], ["S", 0.3981, 0.8526, 0.9932], ["S", 0.3967, 0.8518, 0.1126], ["W", 0.8956, 0.5179, 0.053], ["S", 0.5629, 0.1855, 0.9922], ["S", 0.5631, 0.1859, 0.1136], ["W", 0.0627, 0.8511, 0.0533], ["S", 0.7296, 0.5184, 0.9922], ["S", 0.7296, 0.5181, 0.114], ["W", 0.0619, 0.35, 0.0534], ["S", 0.7297, 0.018, 0.9923], ["S", 0.7301, 0.0185, 0.1141], ["N", 0.5804, 0.0539, 0.7335], ["Al", 0.8673, 0.3212, 0.401], ["N", 0.727, 0.8436, 0.5891], ["N", 0.4011, 0.3705, 0.6755], ["N", 0.4111, 0.8129, 0.3217], ["N", 0.5704, 0.4441, 0.3493], ["Al", 0.3153, 0.6314, 0.2825], ["N", 0.2952, 0.0908, 0.5938], ["O", 0.3853, 0.0876, 0.6922], ["O", 0.9204, 0.5566, 0.5757], ["Al", 0.6882, 0.9016, 0.5238], ["Al", 0.7523, 0.0757, 0.7221], ["Al", 0.0242, 0.7319, 0.551], ["Al", 0.1384, 0.1531, 0.809], ["Al", 0.9188, 0.9507, 0.6001], ["Al", 0.505, 0.1675, 0.742], ["Al", 0.9519, 0.6719, 0.4272], ["Al", 0.2088, 0.8554, 0.2449], ["Al", 0.4356, 0.4115, 0.5245], ["N", 0.4292, 0.5567, 0.8735], ["Al", 0.0777, 0.6326, 0.8388], ["Al", 0.2103, 0.7328, 0.3507], ["N", 0.9016, 0.6204, 0.2863], ["O", 0.4788, 0.9398, 0.6172], ["N", 0.2807, 0.1818, 0.2923], ["O", 0.121, 0.6892, 0.4127], ["N", 0.9131, 0.2466, 0.7296], ["Al", 0.6045, 0.4212, 0.6823], ["N", 0.863, 0.7288, 0.3792], ["Al", 0.9384, 0.832, 0.8533], ["N", 0.2552, 0.7062, 0.2266], ["Al", 0.269, 0.4272, 0.8311], ["O", 0.31, 0.0926, 0.405], ["Al", 0.701, 0.4391, 0.5856], ["N", 0.808, 0.3363, 0.3371], ["Al", 0.0085, 0.8633, 0.3365], ["N", 0.2489, 0.5999, 0.4912], ["N", 0.9529, 0.6809, 0.8653], ["Al", 0.3766, 0.3678, 0.3177], ["Al", 0.6591, 0.1605, 0.4966], ["O", 0.087, 0.285, 0.8301], ["Al", 0.4374, 0.1964, 0.2556], ["Al", 0.8368, 0.2056, 0.2929], ["N", 0.3298, 0.3109, 0.8045], ["N", 0.0192, 0.0621, 0.543], ["N", 0.955, 0.9344, 0.2781], ["Al", 0.9222, 0.6627, 0.6534], ["Al", 0.9287, 0.2839, 0.8032], ["N", 0.9359, 0.4446, 0.8266], ["N", 0.7559, 0.79, 0.8409], ["O", 0.4699, 0.0595, 0.5053], ["N", 0.7195, 0.333, 0.5314], ["Al", 0.0842, 0.5153, 0.4575], ["Al", 0.2119, 0.1864, 0.4201], ["N", 0.0653, 0.0883, 0.7471], ["N", 0.228, 0.6915, 0.8922], ["Al", 0.909, 0.762, 0.2441], ["Al", 0.4977, 0.3046, 0.8203], ["N", 0.7279, 0.8932, 0.7325], ["N", 0.9876, 0.8199, 0.6079], ["N", 0.6329, 0.457, 0.8532], ["O", 0.0633, 0.8188, 0.2076], ["Al", 0.1917, 0.4563, 0.5462], ["N", 0.7504, 0.9127, 0.3596], ["Al", 0.7423, 0.6638, 0.5018], ["N", 0.2863, 0.3592, 0.3808], ["N", 0.0363, 0.5886, 0.6881], ["O", 0.9244, 0.3571, 0.2466], ["N", 0.7579, 0.0971, 0.8234], ["N", 0.3951, 0.0122, 0.23], ["O", 0.5767, 0.3001, 0.6297], ["Al", 0.4344, 0.6672, 0.4719], ["Al", 0.7326, 0.7792, 0.4076], ["O", 0.4369, 0.5082, 0.4726], ["Al", 0.0964, 0.753, 0.7285], ["O", 0.0222, 0.105, 0.4473], ["O", 0.6861, 0.5426, 0.4504], ["Al", 0.175, 0.9117, 0.6177], ["N", 0.197, 0.791, 0.7893], ["N", 0.3858, 0.5133, 0.2768], ["N", 0.3848, 0.7555, 0.7074], ["Al", 0.5189, 0.9968, 0.2833], ["Al", 0.7698, 0.8996, 0.2854], ["Al", 0.8154, 0.5046, 0.8492], ["N", 0.7363, 0.5675, 0.6477], ["Al", 0.3913, 0.9976, 0.5653], ["N", 0.5271, 0.6907, 0.406], ["O", 0.5232, 0.5919, 0.7626], ["N", 0.6154, 0.2461, 0.4313], ["O", 0.959, 0.7868, 0.7139], ["Al", 0.4771, 0.4968, 0.4054], ["O", 0.148, 0.3784, 0.6746], ["N", 0.3287, 0.2291, 0.4885], ["N", 0.1118, 0.9957, 0.8454], ["N", 0.1827, 0.8718, 0.319], ["Al", 0.3928, 0.2114, 0.6456], ["N", 0.7584, 0.0864, 0.5213], ["Al", 0.6999, 0.8948, 0.8065], ["Al", 0.3103, 0.0593, 0.3379], ["Al", 0.2163, 0.1734, 0.5493], ["Al", 0.7493, 0.6006, 0.3234], ["N", 0.5067, 0.6513, 0.6451], ["Al", 0.3878, 0.6957, 0.8633], ["N", 0.1451, 0.5517, 0.3198], ["N", 0.4405, 0.1067, 0.8134], ["Al", 0.5459, 0.723, 0.7121], ["Al", 0.2473, 0.9677, 0.8191], ["Al", 0.0875, 0.1138, 0.3], ["N", 0.7086, 0.7011, 0.2639], ["Al", 0.2222, 0.6663, 0.6603], ["Al", 0.9523, 0.4906, 0.2975], ["N", 0.2874, 0.366, 0.5706], ["O", 0.881, 0.3234, 0.6257], ["O", 0.8249, 0.1542, 0.4204], ["Al", 0.6079, 0.6058, 0.8351], ["Al", 0.8914, 0.3726, 0.5621], ["Al", 0.9118, 0.083, 0.383], ["O", 0.0537, 0.3966, 0.4086], ["Al", 0.5373, 0.8051, 0.6027], ["O", 0.2248, 0.8417, 0.6718], ["O", 0.2666, 0.5808, 0.8083], ["N", 0.016, 0.3627, 0.5168], ["N", 0.6998, 0.0272, 0.2717], ["Al", 0.5559, 0.8238, 0.3589], ["N", 0.493, 0.7881, 0.5311], ["O", 0.8945, 0.4811, 0.4427], ["Al", 0.0491, 0.2021, 0.7007], ["N", 0.9993, 0.2137, 0.3242], ["Al", 0.4249, 0.4035, 0.7449], ["N", 0.249, 0.59, 0.6018], ["N", 0.9527, 0.7554, 0.4908], ["Al", 0.429, 0.1545, 0.4575], ["N", 0.499, 0.1391, 0.317], ["N", 0.5691, 0.3519, 0.7486], ["Al", 0.9411, 0.1715, 0.5012], ["Al", 0.3245, 0.4668, 0.6361], ["Al", 0.4285, 0.9424, 0.6848], ["Al", 0.5464, 0.5372, 0.2477], ["Al", 0.9595, 0.9348, 0.4877], ["Al", 0.9222, 0.9306, 0.7184], ["O", 0.0726, 0.0394, 0.3668], ["N", 0.2208, 0.8277, 0.5608], ["Al", 0.1401, 0.3911, 0.3528], ["Al", 0.5631, 0.0321, 0.8079], ["Al", 0.6556, 0.654, 0.6107], ["Al", 0.3376, 0.7447, 0.7742], ["Al", 0.7173, 0.4084, 0.4684], ["N", 0.4975, 0.8425, 0.8199], ["Al", 0.6204, 0.2911, 0.3569], ["O", 0.952, 0.0436, 0.6591], ["O", 0.5305, 0.3725, 0.2339], ["N", 0.6211, 0.537, 0.5522], ["Al", 0.3001, 0.7192, 0.5462], ["N", 0.7647, 0.8332, 0.4763], ["Al", 0.9807, 0.3951, 0.6802], ["H", 0.4172, 0.0021, 0.1925], ["H", 0.3261, 0.7493, 0.1972], ["H", 0.882, 0.3565, 0.214], ["H", 0.1692, 0.624, 0.2099], ["H", 0.1861, 0.6168, 0.9204], ["H", 0.4467, 0.5241, 0.9079], ["H", 0.7713, 0.0951, 0.8626], ["H", 0.237, 0.7783, 0.9099]]}, "definitions": "The barrier for holes is the channel's valence edge less the insulator's, and that for electrons is the insulator's conduction edge less the channel's. By our own rule, the glass's valence edge passes over one filled level for every 20 anions, which in oxides usually puts it 0.2 to 0.7 eV under the highest, and with nitrogen can put it further. Its conduction edge passes over up to as many empty levels that are spread over fewer than ten atoms.", "run_times": ["r²SCAN and HSE06 on the channel in our DFT code, 2 runs (3 to 12 atoms): 22 to 28 s each on 16 vCPUs (AMD EPYC, Intel Xeon).", "melt, quench and vibrations of the glass with PET-MAD, 6 runs (135 atoms): 2,981 to 3,969 s each on 4 vCPUs (AMD EPYC).", "r²SCAN relaxation of the glass in our DFT code, 6 runs (135 atoms): 101 to 313 s each on 16 vCPUs (AMD EPYC, Intel Xeon).", "levels of the glass in our DFT code, once with HSE06 and twice with dielectric-dependent PBE0, 6 runs (135 atoms): 125 to 267 s each on 16 vCPUs (AMD EPYC).", "melt and quench of the film with PET-MAD, 16 runs (163 atoms): 945 to 3,179 s each on 4 vCPUs (AMD EPYC, Intel Xeon).", "relaxation of the sheet on the film with PET-MAD and D3, 16 runs (199 atoms): 283 to 2,265 s each on 4 vCPUs (AMD EPYC, Intel Xeon).", "r²SCAN+rVV10 relaxation of the stack in our DFT code, 16 runs (199 atoms): 60 to 195 s each on 16 vCPUs (AMD EPYC, Intel Xeon)."]}